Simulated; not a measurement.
{"series": "Core levels after adsorption of acetone on bare oxides", "what_changes": "the oxide", "about": "These values are gathered from the members' own records, and the series may have further members that aren't given here. A pair of members is compared in the methods that have both. The methods disagree on it if two put it in opposite orders, each by more than any stated margin, and it's otherwise too close to tell if one is within that margin. Signs are counted likewise. A percentage is null where the mean size is within the margin. Agreement between methods doesn't show that they're right.", "quantities": [{"quantity": "O 1s binding energy from the clean face's vacuum level, in eV", "methods_and_checks": ["Plane-wave PAW DFT in VASP 6.6.1, as the difference of total energies with and without a core hole, corrected on a surface for the hole's periodic images. Each functional takes the same structure, which r²SCAN+rVV10 in our DFT code relaxed, mostly from a learned potential's proposal. Each element's binding energies are tied to one measured line, so the functionals' agreement on their size shows little, and it's their changes between members that test them. The runs have a frozen core, and on our test molecules r²SCAN's 2p shifts of Al, Si, P and S were on average 6 to 7% larger than all-electron PySCF's, by up to 0.6 eV, and some metals' were off by as large a share or more. A small shift whose initial- and final-state parts nearly cancel can be off by a larger one. A member with unlike atoms of an element gives the sort that its note names. Unless the quantity names an element, that atom can be of another element from one member to the next, as the one that binds comes first. Outside metals each face has its own zero, its vacuum level, so a change of binding energy between faces includes that of their potentials, and spectra wouldn't show it as it stands. Members can differ in their site and coverage, and their own records have the known errors."], "members": [{"member": "bare α-Al₂O₃(0001)", "note": "1s of O in acetone, bonded to C, and to Al of the surface; its own record has a doubt. Its energy was slow to settle, probably as electrons drifted into a level that the hole pulls down, so every functional's value may include some or all of that transfer. Its values, but for PBEsol's, are from a second start, which stops sooner, with less transfer of electrons, and where a transfer is real the first may be the better.", "HSE06": 539.05, "PBEsol": 538.9}, {"member": "bare anatase TiO₂(101)", "note": "1s of O in acetone, bonded to C, and to Ti of the surface", "r²SCAN": 538.27, "HSE06": 538.34, "PBEsol": 538.26}, {"member": "bare monoclinic ZrO₂(-111)", "note": "1s of O in acetone, bonded to C, and to Zr of the surface; its sort is unchecked against measurements", "r²SCAN": 535.67, "HSE06": 535.63, "PBEsol": 535.82}, {"member": "bare monoclinic HfO₂(-111)", "note": "1s of O in acetone, bonded to C, and to Hf of the surface; its sort is unchecked against measurements", "r²SCAN": 535.85, "HSE06": 535.8, "PBEsol": 535.99}]}, {"quantity": "shift from free acetone's O bonded to C, in eV", "methods_and_checks": ["Plane-wave PAW DFT in VASP 6.6.1, as the difference of total energies with and without a core hole, corrected on a surface for the hole's periodic images. Each functional takes the same structure, which r²SCAN+rVV10 in our DFT code relaxed, mostly from a learned potential's proposal. Each element's binding energies are tied to one measured line, so the functionals' agreement on their size shows little, and it's their changes between members that test them. The runs have a frozen core, and on our test molecules r²SCAN's 2p shifts of Al, Si, P and S were on average 6 to 7% larger than all-electron PySCF's, by up to 0.6 eV, and some metals' were off by as large a share or more. A small shift whose initial- and final-state parts nearly cancel can be off by a larger one. A member with unlike atoms of an element gives the sort that its note names. Unless the quantity names an element, that atom can be of another element from one member to the next, as the one that binds comes first. Outside metals each face has its own zero, its vacuum level, so a change of binding energy between faces includes that of their potentials, and spectra wouldn't show it as it stands. Members can differ in their site and coverage, and their own records have the known errors."], "members": [{"member": "bare α-Al₂O₃(0001)", "note": "1s of O in acetone, bonded to C, and to Al of the surface; counted from free acetone's O bonded to C; its own record has a doubt. Its energy was slow to settle, probably as electrons drifted into a level that the hole pulls down, so every functional's value may include some or all of that transfer. Its values, but for PBEsol's, are from a second start, which stops sooner, with less transfer of electrons, and where a transfer is real the first may be the better.", "HSE06": 1.26, "PBEsol": 1.01}, {"member": "bare anatase TiO₂(101)", "note": "1s of O in acetone, bonded to C, and to Ti of the surface; counted from free acetone's O bonded to C", "r²SCAN": 0.49, "HSE06": 0.54, "PBEsol": 0.38}, {"member": "bare monoclinic ZrO₂(-111)", "note": "1s of O in acetone, bonded to C, and to Zr of the surface; counted from free acetone's O bonded to C; its sort is unchecked against measurements", "r²SCAN": -2.11, "HSE06": -2.17, "PBEsol": -2.07}, {"member": "bare monoclinic HfO₂(-111)", "note": "1s of O in acetone, bonded to C, and to Hf of the surface; counted from free acetone's O bonded to C; its sort is unchecked against measurements", "r²SCAN": -1.93, "HSE06": -2.0, "PBEsol": -1.9}]}, {"quantity": "shift from free acetone's C bonded to 3 H and C, in eV", "methods_and_checks": ["Plane-wave PAW DFT in VASP 6.6.1, as the difference of total energies with and without a core hole, corrected on a surface for the hole's periodic images. Each functional takes the same structure, which r²SCAN+rVV10 in our DFT code relaxed, mostly from a learned potential's proposal. Each element's binding energies are tied to one measured line, so the functionals' agreement on their size shows little, and it's their changes between members that test them. The runs have a frozen core, and on our test molecules r²SCAN's 2p shifts of Al, Si, P and S were on average 6 to 7% larger than all-electron PySCF's, by up to 0.6 eV, and some metals' were off by as large a share or more. A small shift whose initial- and final-state parts nearly cancel can be off by a larger one. A member with unlike atoms of an element gives the sort that its note names. Unless the quantity names an element, that atom can be of another element from one member to the next, as the one that binds comes first. Outside metals each face has its own zero, its vacuum level, so a change of binding energy between faces includes that of their potentials, and spectra wouldn't show it as it stands. Members can differ in their site and coverage, and their own records have the known errors."], "members": [{"member": "bare α-Al₂O₃(0001)", "note": "1s of C in acetone, bonded to 3 H and C; the mean of 1 at -0.21 and 1 at 0.62 in r²SCAN; counted from free acetone's C bonded to 3 H and C; its own record has a doubt. At least one line's energy was slow to settle, probably as electrons drifted into a level that the hole pulls down, so every functional's value may include some or all of that transfer.", "HSE06": 0.26, "PBEsol": 0.11}, {"member": "bare anatase TiO₂(101)", "note": "1s of C in acetone, bonded to 3 H and C; counted from free acetone's C bonded to 3 H and C", "r²SCAN": -0.02, "HSE06": 0.02, "PBEsol": -0.11}, {"member": "bare monoclinic ZrO₂(-111)", "note": "1s of C in acetone, bonded to 3 H and C; counted from free acetone's C bonded to 3 H and C; its sort is unchecked against measurements", "r²SCAN": -1.69, "HSE06": -1.72, "PBEsol": -1.66}, {"member": "bare monoclinic HfO₂(-111)", "note": "1s of C in acetone, bonded to 3 H and C; counted from free acetone's C bonded to 3 H and C; its sort is unchecked against measurements", "r²SCAN": -1.6, "HSE06": -1.64, "PBEsol": -1.58}]}, {"quantity": "shift from the substrate's own line, of a surface atom that the species has changed, in eV", "methods_and_checks": ["Plane-wave PAW DFT in VASP 6.6.1, as the difference of total energies with and without a core hole, corrected on a surface for the hole's periodic images. Each functional takes the same structure, which r²SCAN+rVV10 in our DFT code relaxed, mostly from a learned potential's proposal. Each element's binding energies are tied to one measured line, so the functionals' agreement on their size shows little, and it's their changes between members that test them. The runs have a frozen core, and on our test molecules r²SCAN's 2p shifts of Al, Si, P and S were on average 6 to 7% larger than all-electron PySCF's, by up to 0.6 eV, and some metals' were off by as large a share or more. A small shift whose initial- and final-state parts nearly cancel can be off by a larger one. A member with unlike atoms of an element gives the sort that its note names. Unless the quantity names an element, that atom can be of another element from one member to the next, as the one that binds comes first. Outside metals each face has its own zero, its vacuum level, so a change of binding energy between faces includes that of their potentials, and spectra wouldn't show it as it stands. Members can differ in their site and coverage, and their own records have the known errors."], "members": [{"member": "bare α-Al₂O₃(0001)", "note": "2p3/2 of surface Al bonded to 3 O, and to O of the species", "r²SCAN": -0.22, "HSE06": -0.16, "PBEsol": -0.1}, {"member": "bare anatase TiO₂(101)", "note": "2p3/2 of surface Ti bonded to 5 O, and to O of the species", "r²SCAN": 0.07, "HSE06": 0.06, "PBEsol": 0.06}, {"member": "bare monoclinic ZrO₂(-111)", "note": "3d5/2 of surface Zr bonded to 5 O, and to O of the species; its sort is unchecked against measurements", "r²SCAN": -0.28, "HSE06": -0.27, "PBEsol": -0.27}, {"member": "bare monoclinic HfO₂(-111)", "note": "4f7/2 of surface Hf bonded to 5 O, and to O of the species; its sort is unchecked against measurements", "r²SCAN": -0.28, "HSE06": -0.27, "PBEsol": -0.27}], "agreement": {"margin": 0.1, "all methods": {"on_each_member's_sign": {"agree": 2, "disagree": 0, "too_close_to_tell": 2}, "on_each_pair's_order": {"agree": 3, "disagree": 0, "too_close_to_tell": 3}}, "HSE06 against r²SCAN": {"on_each_member's_sign": {"agree": 3, "disagree": 0, "too_close_to_tell": 1}, "on_each_pair's_order": {"agree": 3, "disagree": 0, "too_close_to_tell": 3}, "mean_difference": 0.0175, "mean_absolute_difference_as_percent_of_the_mean_size": 10.6, "mean_absolute_difference_in_changes_between_members_as_percent_of_their_mean_size": 18.9}, "PBEsol against r²SCAN": {"on_each_member's_sign": {"agree": 2, "disagree": 0, "too_close_to_tell": 2}, "on_each_pair's_order": {"agree": 3, "disagree": 0, "too_close_to_tell": 3}, "mean_difference": 0.0325, "mean_absolute_difference_as_percent_of_the_mean_size": 17.6, "mean_absolute_difference_in_changes_between_members_as_percent_of_their_mean_size": 35.1}}}, {"quantity": "C 1s binding energy from the clean face's vacuum level, in eV", "methods_and_checks": ["Plane-wave PAW DFT in VASP 6.6.1, as the difference of total energies with and without a core hole, corrected on a surface for the hole's periodic images. Each functional takes the same structure, which r²SCAN+rVV10 in our DFT code relaxed, mostly from a learned potential's proposal. Each element's binding energies are tied to one measured line, so the functionals' agreement on their size shows little, and it's their changes between members that test them. The runs have a frozen core, and on our test molecules r²SCAN's 2p shifts of Al, Si, P and S were on average 6 to 7% larger than all-electron PySCF's, by up to 0.6 eV, and some metals' were off by as large a share or more. A small shift whose initial- and final-state parts nearly cancel can be off by a larger one. A member with unlike atoms of an element gives the sort that its note names. Unless the quantity names an element, that atom can be of another element from one member to the next, as the one that binds comes first. Outside metals each face has its own zero, its vacuum level, so a change of binding energy between faces includes that of their potentials, and spectra wouldn't show it as it stands. Members can differ in their site and coverage, and their own records have the known errors."], "members": [{"member": "bare anatase TiO₂(101)", "note": "1s of C in acetone, bonded to O and 2 C; its own record has a doubt. Its energy was slow to settle, probably as electrons drifted into a level that the hole pulls down, so every functional's value may include some or all of that transfer. Its values, but for PBEsol's, are from a second start, which stops sooner, with less transfer of electrons, and where a transfer is real the first may be the better.", "HSE06": 294.15, "PBEsol": 293.64}, {"member": "bare monoclinic ZrO₂(-111)", "note": "1s of C in acetone, bonded to O and 2 C, and to O of the surface; its sort is unchecked against measurements", "r²SCAN": 292.55, "HSE06": 292.67, "PBEsol": 292.59}, {"member": "bare monoclinic HfO₂(-111)", "note": "1s of C in acetone, bonded to O and 2 C, and to O of the surface; its sort is unchecked against measurements", "r²SCAN": 292.71, "HSE06": 292.82, "PBEsol": 292.73}]}, {"quantity": "shift from free acetone's C bonded to O and 2 C, in eV", "methods_and_checks": ["Plane-wave PAW DFT in VASP 6.6.1, as the difference of total energies with and without a core hole, corrected on a surface for the hole's periodic images. Each functional takes the same structure, which r²SCAN+rVV10 in our DFT code relaxed, mostly from a learned potential's proposal. Each element's binding energies are tied to one measured line, so the functionals' agreement on their size shows little, and it's their changes between members that test them. The runs have a frozen core, and on our test molecules r²SCAN's 2p shifts of Al, Si, P and S were on average 6 to 7% larger than all-electron PySCF's, by up to 0.6 eV, and some metals' were off by as large a share or more. A small shift whose initial- and final-state parts nearly cancel can be off by a larger one. A member with unlike atoms of an element gives the sort that its note names. Unless the quantity names an element, that atom can be of another element from one member to the next, as the one that binds comes first. Outside metals each face has its own zero, its vacuum level, so a change of binding energy between faces includes that of their potentials, and spectra wouldn't show it as it stands. Members can differ in their site and coverage, and their own records have the known errors."], "members": [{"member": "bare anatase TiO₂(101)", "note": "1s of C in acetone, bonded to O and 2 C; counted from free acetone's C bonded to O and 2 C; its own record has a doubt. Its energy was slow to settle, probably as electrons drifted into a level that the hole pulls down, so every functional's value may include some or all of that transfer. Its values, but for PBEsol's, are from a second start, which stops sooner, with less transfer of electrons, and where a transfer is real the first may be the better.", "HSE06": 0.31, "PBEsol": -0.06}, {"member": "bare monoclinic ZrO₂(-111)", "note": "1s of C in acetone, bonded to O and 2 C, and to O of the surface; counted from free acetone's C bonded to O and 2 C; its sort is unchecked against measurements", "r²SCAN": -1.15, "HSE06": -1.17, "PBEsol": -1.11}, {"member": "bare monoclinic HfO₂(-111)", "note": "1s of C in acetone, bonded to O and 2 C, and to O of the surface; counted from free acetone's C bonded to O and 2 C; its sort is unchecked against measurements", "r²SCAN": -0.99, "HSE06": -1.02, "PBEsol": -0.96}]}]}